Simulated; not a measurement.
{"formula": "SrSm2Al2O7", "space_group": "I4/mmm", "property": "relaxed structure and formation energy", "method": {"name": "r²SCAN", "program": "our DFT code", "known_error": "On compounds of trivalent lanthanides with 4f in the core in our tests, it missed measured volumes by 1.5% and five formation enthalpies by 0.1 eV per atom on average. Its competing phases and elements may have used any of our builds. Put on one zero, their energies agreed within 0.13 meV per atom in nine of ten, but about one magnetic run in fifty ended in another state."}, "notes": ["A learned potential took the relaxation's first steps, and DFT finished it. No distortion of lower symmetry was looked for, except any that an order of spins or orbitals brings, so the crystal may be unstable against one.", "The hull is built from a list of measured and predicted phases of these elements, in the same method. Most of those were relaxed by a learned potential and then loosely by DFT, which in a few left the potential's cell as it was.", "A label such as O1 counts that element's sites, in the structure's order.", "The formation energy is relative to fcc Sr (ferromagnetic in r²SCAN, unlike the real metal; the moments lower that metal by about 8 meV per Sr atom), rhombohedral Sm, fcc Al and O₂ molecules.", "Our list of phases has no other structure of this formula, so none was compared.", "Sm is calculated as trivalent, with its 4f electrons held in the core, so their moment and levels are left out. Its PAW file is pslibrary's, regenerated with an added f projector that was set by agreement with VASP.", "Holding 4f in the core leaves false steps in formation energy from one lanthanide to the next. In our tests against measurement, and relative to La₂O₃, the sesquioxides in plain r²SCAN are bound too weakly by 0.4 eV for each Pr, 0.25 for Nd and 0.1 for Sm, and too strongly by up to 0.1 for Tb to Er and 0.2 for Tm. Gd's and Lu's, with 4f in the valence, are 0.15 and 0.2 too weak on that scale. The steps are smaller in alloys. The energy above the hull mostly cancels these steps. A frozen 4f shell overstates the lanthanides' contraction. In our r²SCAN tests against measured cells, insulators' volumes were typically 2% too large with Pr or Nd and 1 to 2% too small with Dy to Tm, against 0.5% too large with Y, La or Lu. Sm's empty 4f level may really lie below the conduction band, and narrow the gap.", "The gap in r²SCAN is usually too narrow, unless a real 4f level lies inside it."], "structure": {"cell": {"a": 3.71, "c": 19.926}, "sites": [["Sr", "2a", 0, 0, 0], ["Sm", "4e", 0, 0, 0.1811], ["Al", "4e", 0, 0, 0.4065], ["O", "2b", 0, 0, 0.5], ["O", "4e", 0, 0, 0.2973], ["O", "8g", 0, 0.5, 0.103]], "relaxed_in": "r²SCAN", "before_relaxation": {"source": "a calculated one from the Open Quantum Materials Database", "space_group": "I4/mmm", "cell": {"a": 3.708, "c": 19.928}, "sites": [["Sr", "2a", 0, 0, 0], ["Sm", "4e", 0, 0, 0.1815], ["Al", "4e", 0, 0, 0.4064], ["O", "2b", 0, 0, 0.5], ["O", "4e", 0, 0, 0.297], ["O", "8g", 0, 0.5, 0.1031]]}}, "values": {"formation_energy_eV_per_atom": -3.533, "energy_above_hull_meV_per_atom": 0, "band_gap_eV": 4.08, "gap_is_direct": false, "least_direct_gap_eV": 4.42, "density_g_per_cm3": 6.71, "volume_Å3_per_atom": 11.43, "magnetic_order_without_4f_moments": "none", "dimensions_of_bonding": 3, "is_polar": false, "nearest_neighbours_Å": {"Al–O": 1.86, "Sm–O": 2.32, "Sr–O": 2.62}, "neighbours": {"Sr": "12 O (4 at 2.62 and 8 at 2.77 Å) [SrO₁₂ cuboctahedron]", "Sm": "9 O (1 at 2.32, 4 at 2.42 and 4 at 2.66 Å)", "Al": "6 O (5 at 1.86 and 1 at 2.18 Å) [AlO₆ octahedron, uneven bonds, angles 84 to 96°]", "O1": "2 Al at 1.86 Å (180° apart) and 4 Sr at 2.62 Å", "O2": "1 Al at 2.18 Å and 5 Sm (1 at 2.32 and 4 at 2.66 Å)", "O3": "2 Al at 1.86 Å (168° apart), 2 Sm at 2.42 Å and 2 Sr at 2.77 Å"}, "shortest_distances_of_other_pairs_Å": {"Sm–Al": 3.15, "Sr–Al": 3.22, "Sr–Sm": 3.61, "Sr–Sr": 3.71, "Sm–Sm": 3.71, "Al–Al": 3.71}, "lowest_mixture_of_other_formulas": [{"formula": "SrSmAlO4", "space_group": "I4mm", "share_of_atoms": 0.583, "formation_energy_eV_per_atom": -3.445, "structure_is_from": "the Materials Project"}, {"formula": "SmAlO3", "space_group": "Pnma", "share_of_atoms": 0.417, "formation_energy_eV_per_atom": -3.611, "structure_is_from": "the Materials Project"}], "energy_above_that_mixture_meV_per_atom": -19}, "notes_on_the_results": {"notes": ["Through its 12 O, Sr shares faces with 4 Sr, 2 Sm and 8 Al, and corners with 4 Sr and 8 Sm. Through its 9 O, Sm shares faces with 1 Sr, 4 Sm and 4 Al, edges with 4 Sm, and corners with 4 Sr, 4 Sm and 1 Al. Through its 6 O, Al shares faces with 4 Sr and 4 Sm, and corners with 1 Sm and 5 Al (Al–O–Al 168 to 180°).", "The relaxed crystal is itself among the listed phases, one from our own calculations.", "No moments survive from a start with parallel spins.", "The band gap is indirect, from the zone-boundary point k = (0.5, 0.5, 0.5) to the zone-boundary point k = (0, 0, 1). The least direct gap lies at the zone-boundary point k = (0, 0, 1). Here k is in the reciprocal axes of the conventional cell."]}, "run_times": {"relaxation_and_ground_state": ["Our DFT code, r²SCAN single point, 2 runs (12 atoms): 7 s (72 k-points, spin-polarised) and 8 s (288 k-points) on 4 vCPUs (AMD EPYC).", "Our DFT code, r²SCAN relaxation (12 atoms, 72 k-points, 6 steps): 7 s on 4 vCPUs (AMD EPYC).", "Our DFT code, r²SCAN single point with band energies, 2 runs (12 atoms, 72 k-points): 5 s (bands at 8 k-points) and 11 s (bands at 60 k-points) on 4 vCPUs.", "Together these used 2.5 vCPU-minutes."]}}